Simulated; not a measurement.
{"formula": "MgTaPd2", "space_group": "P4/mmm", "property": "electric field gradients and quadrupole couplings", "method": {"name": "r²SCAN", "program": "our DFT code", "known_error": "In our tests on 74 crystals, 83 quadrupole couplings of various elements lay typically 10% from the measured ones, and within 25% four times in five, though small ones can be far off."}, "notes": ["The gradients are for atoms at rest. Vzz is the tensor's principal value of largest size. A coupling is the size of eQVzz/h, for the isotope's tabulated quadrupole moment Q (Stone, IAEA, INDC(NDS)-0833, 2021).", "Spin–orbit coupling is left out, which can move the gradients at and beside Ta. In our tests it moved some heavy elements' by next to nothing, and Bi's in Bi₂Se₃ by over half.", "The gradient at Pd is what is left of large parts that cancel. In our repeats of gradients over 0.3 × 10²¹ V/m² that passed our other checks, our DFT code's and VASP's sizes differed by over a quarter at 3 of 36 sites of Pd and 12 of 55 of Pt."], "caution": "Some of these results are doubtful; see the notes after them.", "values": {"sites": {"Mg": {"Vzz_1e21_V_per_m2": 0.08, "asymmetry": 0.0, "Vzz_axis": "along c", "isotope": "25Mg", "quadrupole_coupling_size_MHz": 0.408, "highest_NQR_line_MHz": 0.122}, "Ta": {"Vzz_1e21_V_per_m2": null}, "Pd": {"Vzz_1e21_V_per_m2": 1.52, "asymmetry": 0.0, "isotope": "105Pd", "quadrupole_coupling_size_MHz": 24.2, "highest_NQR_line_MHz": 7.26}}}, "structure": {"cell": {"a": 2.89, "c": 7.572}, "sites": [["Mg", "1a", 0, 0, 0], ["Ta", "1b", 0, 0, 0.5], ["Pd", "2h", 0.5, 0.5, 0.2445]], "relaxed_in": "r²SCAN", "starting_structure": "a calculated one from the Alexandria database"}, "ground_state": {"method": "r²SCAN", "program": "our DFT code", "energy_above_hull_meV_per_atom": 70, "magnetic_order": "none"}, "notes_on_the_results": {"notes": ["In 10²¹ V/m², Vzz comes out as −0.21 (asymmetry 0.00) at Ta. That isn't given as a value, since it changes much with the k-points.", "At Pd, a coarser mesh of k-points may change the gradient by up to a quarter, or by 0.04 × 10²¹ V/m² where it is small."]}, "run_times": {"this_property": ["Our DFT code, r²SCAN single point with electric field gradients (4 atoms, 15,680 k-points): 12 s on 16 vCPUs (AMD EPYC).", "Our DFT code, r²SCAN single point with electric field gradients (4 atoms, 6,174 k-points): 20 s on 4 vCPUs (AMD EPYC).", "Together these used 4.5 vCPU-minutes."]}}